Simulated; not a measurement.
{"film": "amorphous In–Ga–Zn oxide (In:Ga:Zn = 2:1:3)", "atoms_in_a_cell": {"In": 24, "Ga": 12, "Zn": 36, "O": 90}, "method": "Plane-wave PAW calculations in our DFT code, on periodic amorphous cells of about 72 metal atoms, which a learned potential quenched and r²SCAN relaxed. The other methods are single points there, and the nuclei are at rest. DD-PBE0 has 1/ε∞ of exact exchange, and HISS is a double range-separated hybrid. DD-RSH-CAM has Thomas and Fermi's range here, counting the d shells, which isn't fitted to ε(q) as the published method's is. In the gaps that share is 0.26 and that range 1.29 Å⁻¹, while for ε∞ DD-PBE0's share is 1.11 over r²SCAN's ε∞ of the cell. The structures are from the one k-point (¼, ¼, ¼), and the levels and masses from a 2×2×2 mesh that includes Γ. Permittivities are by perturbation theory, with the field on a shifted 2×2×2 mesh. The middle of the smooth cutoff is at 540 eV, or 510 in the hybrids and 570 in TASK, and the ageing's trials were at 330.", "film's_making": "The film is modelled by 7 cubic, periodic and stoichiometric cells of 162 atoms, with no surface and no hydrogen of their own. A learned potential cooled each from a melt, at 10 K/ps from 1,900 to 700 K, at no pressure. 3 more of this film's cells were dropped for beginning to crystallise. r²SCAN relaxed the cells to zero pressure, though a cube keeps a shear stress of about 1 GPa, and aged them: it put a vacancy (neutral, and +2) or a proton at each O, or a hydride beside each metal atom, relaxed, undid that and relaxed again, and kept any form that was over 0.04 eV lower with no O–O or metal–metal bond. A wider search can still find lower ones. A sputtered or ALD film isn't made so, and its structure may differ.", "definitions": "The gap is from the highest filled level to the lowest empty one. The former is a localised tail state, so it isn't a Tauc gap. An edge's zero is the electrostatic potential within 0.5 Å of the O nuclei, less the free atom's, as a mean. It depends on the PAW datasets, so only changes between films in one method mean anything. Those aren't band offsets, since the zero moves with O's neighbours, as a core level does. The mass is the mean of three at the conduction band's minimum, with no carriers. The ions' part is harmonic and at fixed strain, and one soft mode can raise it greatly, so a film's is its cells' median. A metal atom is bonded to each O within 2.65 Å for In, 2.4 for Ga and 2.5 for Zn. The number of atoms that a state is spread over is the inverse of the sum of their shares' squares. Bragg strength is the mean of the three largest |⟨exp(ik·r)⟩|², and crystal-like atoms are counted by Steinhardt's q₆, each for the more ordered of the cations and the anions. A cell that passed 0.35 or 25% was dropped.", "known_errors": "In one cell of InGaZnO₄, Γ alone gave gaps within 0.05 eV (1.1%) of this mesh's in r²SCAN, TASK, HSE06, PBE0, DD-RSH-CAM and G₀W₀, and finer meshes raised r²SCAN's ε∞ by 0.4%. G₀W₀'s gap there, at Γ, was 21% wider from HSE06 than from r²SCAN. Before any ageing, eight cells of InGaZnO₄ that were three times as large had mean gaps at Γ 11 ± 4% narrower in r²SCAN and 7 ± 2% in HSE06 than eight of this size (with standard errors). So the gap isn't converged in size, probably since a larger cell holds a deeper tail state. In r²SCAN those cells were 1.3 ± 0.8% denser, and their mean bonds 0.1 to 0.2% longer. For ten cells drawn at random across the films, r²SCAN in VASP (at 600 eV, with its own PAW datasets) gave gaps at Γ 1.2 to 2.7% narrower than our DFT code's, and pressures of 0.8 to 1.1 GPa, which our DFT code's stiffnesses turn into 0.8 to 1.2% more volume. With harder datasets, at 750 eV and Γ alone, one of them had −0.6 GPa.", "lab_check": "Against measured films, r²SCAN's densities of InGaZnO₄, In₂O₃ and Ga₂O₃ were 2.3% off and the peaks of six bond lengths 0.9% (root mean squares), within our bars of 5 and 2%. Ten measured gaps, of eight compositions from In:Ga:Zn 1:0:1 to Ga₂O₃, were compared with the nearest of ours. On average HSE06's were 21% too narrow, which misses our bar of 15%, r²SCAN's 56%, TASK's 25% and those of G₀W₀ on r²SCAN 6%, while HISS's were 8% too wide, DD-PBE0's 9% and DD-RSH-CAM's 34%. A measured gap is an extrapolated onset, which leaves out the tail states that set these. HSE06's changes with composition were off by 18% of the measured changes (0.14 eV), within our bar of 50%. With no bar set, for InGaZnO₄ and Ga₂O₃ the root of DD-PBE0's ε∞ was 3 to 5% under the refractive index at 620 to 980 nm, and that ε∞ with the ions' part was 1 and 10% over the static permittivity. The masses and edges weren't checked.", "cell": 7, "structure_in_r²SCAN": {"cube's_side_Å": 12.759, "positions_Å": ["In 3.824 11.271 7.077", "In 3.701 3.582 3.237", "In 5.724 1.332 2.397", "In 6.787 7.695 12.133", "In 1.559 3.033 5.713", "In 7.873 3.015 4.573", "In 9.923 7.954 10.910", "In 5.214 1.976 6.202", "In 1.143 8.041 10.942", "In 7.407 10.803 7.266", "In 7.145 4.833 10.816", "In 8.466 8.922 4.885", "In 9.832 12.147 5.651", "In 0.481 6.398 5.974", "In 0.952 9.938 7.768", "In 8.213 11.760 10.390", "In 2.520 1.459 8.713", "In 1.282 4.951 1.056", "In 2.308 11.481 10.332", "In 11.787 4.036 3.516", "In 6.157 12.094 4.946", "In 2.129 9.436 4.740", "In 10.891 0.080 8.664", "In 3.387 6.203 11.805", "Ga 5.523 9.725 9.598", "Ga 8.884 5.686 3.580", "Ga 11.967 10.115 4.927", "Ga 12.055 9.222 0.644", "Ga 10.088 11.000 2.589", "Ga 4.926 6.579 9.341", "Ga 2.917 6.844 3.437", "Ga 8.377 3.341 0.801", "Ga 2.854 0.230 4.168", "Ga 12.363 2.773 8.649", "Ga 11.744 7.251 8.230", "Ga 9.515 2.191 11.220", "Zn 4.241 10.770 2.628", "Zn 10.571 5.516 0.495", "Zn 6.343 5.250 1.775", "Zn 4.717 3.385 9.495", "Zn 0.644 0.031 6.517", "Zn 6.398 1.487 11.673", "Zn 2.255 8.458 1.353", "Zn 5.671 8.436 2.526", "Zn 5.978 6.318 4.488", "Zn 9.701 1.380 3.049", "Zn 12.529 0.858 11.561", "Zn 6.484 11.501 0.972", "Zn 12.494 7.334 2.971", "Zn 12.624 0.483 3.328", "Zn 12.330 5.471 10.791", "Zn 3.856 0.367 12.386", "Zn 11.589 2.651 0.753", "Zn 5.609 0.219 8.782", "Zn 3.552 5.628 6.015", "Zn 1.270 11.591 0.576", "Zn 8.275 7.395 8.364", "Zn 9.968 5.737 6.083", "Zn 9.232 0.261 0.441", "Zn 9.481 7.930 1.767", "Zn 6.677 5.069 7.158", "Zn 10.404 9.887 7.841", "Zn 9.294 10.204 12.641", "Zn 5.731 8.344 6.527", "Zn 2.108 2.622 11.398", "Zn 1.827 5.024 8.917", "Zn 4.168 9.730 12.443", "Zn 4.639 3.478 0.126", "Zn 10.912 2.241 6.029", "Zn 9.382 4.069 8.473", "Zn 1.829 1.881 1.501", "Zn 11.808 10.637 10.671", "O 8.207 2.568 2.463", "O 10.725 6.152 11.471", "O 11.526 5.786 7.157", "O 5.329 6.343 6.356", "O 3.382 4.910 0.600", "O 6.460 0.128 10.397", "O 1.894 5.007 6.854", "O 11.494 2.015 2.698", "O 0.200 4.151 9.606", "O 5.427 6.328 11.180", "O 5.383 3.422 1.982", "O 4.552 1.834 8.212", "O 3.127 6.315 9.683", "O 8.732 8.354 12.706", "O 2.795 0.714 10.614", "O 4.069 0.128 5.633", "O 1.583 6.760 2.174", "O 1.113 0.162 1.915", "O 8.125 1.802 12.473", "O 9.728 4.282 4.522", "O 2.039 12.217 7.976", "O 7.222 10.320 9.247", "O 6.445 8.200 4.270", "O 12.034 4.605 1.505", "O 8.036 11.124 5.174", "O 2.771 9.550 6.704", "O 2.848 11.187 3.764", "O 11.463 0.373 6.638", "O 8.564 5.553 7.551", "O 12.354 3.286 5.322", "O 8.005 11.591 12.560", "O 3.483 8.576 2.979", "O 5.817 4.963 8.933", "O 0.949 9.773 1.090", "O 3.614 3.287 5.387", "O 7.137 5.033 3.654", "O 5.629 3.225 11.208", "O 0.568 10.902 5.872", "O 1.265 0.933 4.818", "O 9.207 9.431 2.962", "O 4.182 5.595 3.795", "O 5.820 11.963 2.909", "O 11.427 7.729 1.455", "O 1.688 3.562 2.675", "O 12.708 8.249 6.987", "O 10.191 8.127 8.749", "O 9.829 10.294 10.738", "O 12.278 5.943 4.221", "O 5.349 8.173 8.571", "O 9.257 6.993 4.790", "O 1.161 6.017 11.950", "O 0.412 11.781 11.498", "O 10.683 2.821 7.891", "O 2.305 7.175 5.142", "O 3.258 2.109 0.163", "O 1.692 9.629 9.710", "O 8.717 3.562 10.174", "O 10.868 10.620 0.949", "O 5.659 9.283 11.353", "O 9.252 6.013 1.863", "O 3.639 1.405 2.990", "O 9.337 11.598 7.752", "O 0.232 6.885 9.485", "O 9.429 0.686 10.024", "O 9.094 12.492 2.280", "O 5.304 9.946 1.289", "O 10.388 9.888 5.825", "O 4.373 11.140 9.152", "O 7.970 6.941 10.330", "O 2.886 8.217 12.259", "O 5.625 0.491 0.478", "O 0.578 2.440 12.571", "O 9.406 1.430 5.026", "O 11.922 10.855 8.698", "O 6.770 3.384 6.304", "O 0.992 2.121 7.496", "O 6.343 1.483 4.413", "O 6.416 0.020 7.028", "O 5.521 10.313 6.227", "O 10.752 1.138 12.347", "O 2.789 3.387 9.752", "O 10.011 3.610 12.748", "O 7.297 4.666 0.168", "O 6.036 7.077 1.242", "O 12.020 8.859 11.562", "O 12.372 1.210 9.640", "O 11.287 11.652 3.907", "O 3.108 11.340 12.369", "O 0.220 8.956 3.965", "O 7.757 8.639 6.920"], "greatest_shear_stress_from_being_held_cubic_GPa": 1.1}, "network_in_r²SCAN": {"percent_of_atoms_by_their_number_of_bonds": {"In": {"5": 54, "6": 46}, "Ga": {"4": 92, "5": 8}, "Zn": {"3": 3, "4": 83, "5": 14}, "O": {"3": 38, "4": 60, "5": 2}}, "bonds'_quartiles_Å": {"In–O": [2.108, 2.169, 2.23], "Ga–O": [1.829, 1.85, 1.889], "Zn–O": [1.938, 1.985, 2.04]}, "percent_of_linked_polyhedra_that_share": {"a corner": 82, "an edge": 17, "a face": 1}, "radius_of_a_cell's_widest_void_to_the_nuclei_Å": 2.6, "Bragg_strength": 0.27, "percent_of_crystal-like_atoms": 2, "mean_Bader_charges_e": {"In": 1.93, "Ga": 1.91, "Zn": 1.3, "O": -1.29}}, "edge_states_in_HSE06": {"highest_filled": {"atoms_that_it_is_spread_over": 13, "percent_on": {"In": 1, "Ga": 1, "Zn": 16, "O": 82}}, "lowest_empty": {"atoms_that_it_is_spread_over": 147, "percent_on": {"In": 22, "Ga": 6, "Zn": 22, "O": 49}}}, "warnings_on_these_values": ["permittivities: soft_polar_mode"], "values": {"gap, in eV": {"r²SCAN": 1.11, "TASK": 2.04, "HSE06": 2.24, "HISS": 3.15, "DD-PBE0": 3.03, "DD-RSH-CAM": 3.88, "G₀W₀ on r²SCAN": 2.67}, "valence edge against a reference at the O atoms, in eV": {"r²SCAN": -10.03, "TASK": -10.52, "HSE06": -10.89, "HISS": -11.91, "DD-PBE0": -11.37, "DD-RSH-CAM": -12.25}, "conduction edge against a reference at the O atoms, in eV": {"r²SCAN": -8.92, "TASK": -8.49, "HSE06": -8.64, "HISS": -8.76, "DD-PBE0": -8.34, "DD-RSH-CAM": -8.37}, "electron's effective mass, in m₀": {"r²SCAN": 0.22, "TASK": 0.278, "HSE06": 0.251}, "optical permittivity ε∞": {"r²SCAN": 4.19, "DD-PBE0": 3.72}, "ions' part of the static permittivity": {"r²SCAN": 8.7}, "density, in g/cm³": {"r²SCAN": 5.9}, "mean In–O bond, in Å": {"r²SCAN": 2.181}, "mean Ga–O bond, in Å": {"r²SCAN": 1.863}, "mean Zn–O bond, in Å": {"r²SCAN": 2.004}, "mean number of bonds of In": {"r²SCAN": 5.46}, "mean number of bonds of Ga": {"r²SCAN": 4.08}, "mean number of bonds of Zn": {"r²SCAN": 4.11}, "mean number of bonds of O": {"r²SCAN": 3.64}}, "ageing_in_r²SCAN": {"trials": 342, "of_which_lowered_the_cell": 0, "lower_forms_taken": 0, "each_cell's_fall_in_energy_eV": [0.0], "like_trials_afterwards_at_random_sites": 24, "falls_of_over_0.04_eV_in_those": []}, "note_on_the_runs": "A run of the ageing, or of its test, holds dozens to hundreds of relaxations, of which only the longest gives the steps and atoms below. A figure in a warning there is one run's.", "run_times": ["anneals by molecular dynamics, and relaxations with a learned potential, and not DFT, 22 runs (162 atoms): 123 to 1,185 s each on one shared H100.", "r²SCAN relaxation of the atoms and the volume, in our DFT code (162 atoms): 10 s on one H200.", "r²SCAN relaxations that age the cell, in our DFT code (161 atoms): 1,051 s on one H200.", "permittivities by perturbation theory, in r²SCAN and then DD-PBE0, in our DFT code (162 atoms): 163 s on one H200.", "single points in r²SCAN, TASK, HSE06, HISS, DD-PBE0, DD-RSH-CAM, with the search for lower states, in our DFT code (162 atoms): 194 s on one H200.", "G₀W₀ on r²SCAN, in our DFT code (162 atoms): 35 s on one H200.", "effective masses by perturbation theory, in r²SCAN, TASK and HSE06, in our DFT code (162 atoms): 24 s on one H200.", "r²SCAN relaxations that test the cell's ageing, in our DFT code (161 atoms): 85 s on one H200."]}